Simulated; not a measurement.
{"conductor": "TaN (rock salt)", "space_group": "Fm-3m (225)", "shape": "a free-standing (100) film", "atoms_in_the_bare_cut's_repeat": "Ta3N3", "nominal_thickness_nm_at_r²SCAN's_lattice": 0.66, "series": ["The (100) films of TaN (rock salt)", "Conductors' bare films of about 0.7 nm in thickness"], "about": "The ballistic conductance counts the channels that are open along the current, with the atoms at rest. It's the most that this perfect periodic structure could pass, with ideal contacts, and isn't a resistivity: a real line conducts far less once it's longer than a mean free path, and roughness can scatter its surface's states most.", "method": "Plane-wave PAW DFT in VASP, in r²SCAN, PBEsol, RPBE and PBEsol+SOC, at 450 eV, with the datasets N and Ta_pv, about 15 Å of vacuum and no dipole correction. The structure is r²SCAN's, and in PBEsol and RPBE it's scaled evenly to that method's own bulk volume, without being relaxed again. PBEsol+SOC adds spin–orbit coupling to PBEsol's converged potential, without further self-consistency. The self-consistent run, which gives the work function, has a Gaussian smearing of 0.06 eV, and k-points that span 60 Å or more. In its fixed potential we took the bands and their slopes at 904 k-points in r²SCAN, on a mesh that is 3 times as fine near the Fermi level. Our own script then continued each level linearly across its cell of that mesh, found the chemical potential at 300 K, and averaged the number of open channels over the electrons' energies. The bulk's values are calculated likewise, along the same direction. The nominal thickness is that of a layer that holds the conductor's atoms at the bulk's mean volume for an atom. The excess energy is at 0 K, over as much of the bulk crystal as its atoms make. 1 fΩ m² is 10⁻¹⁵ Ω m², and one quantum is 77.5 µS.", "structure_found_by": "It's a flat cut through the crystal. It keeps r²SCAN's bulk lattice along its plane, in the shortest repeat. PBEsol relaxed all its atoms, both as cut and from a shaken start with no symmetry. The shaken one ended no lower, to within 4 meV, so r²SCAN then relaxed the other. Longer repeats and other packings weren't searched, so it needn't be the lowest form, and a real film might reconstruct or break up. r²SCAN's relaxation has 0.1 eV of smearing, and k-points that span 40 Å or more. With those it also tried a start with parallel moments and one with mixed signs. No moment of 0.1 μB stayed that lowers the cell by 3 meV, so the final runs start with no spin.", "tests": "Our sums gave free electrons' exact conductance within 1% in one, two and three dimensions, but they can miscount at a node or a small gap, usually upwards, unless the mesh there is very fine. Several metals' bulk conductances are within about 1% of those that a second code, our DFT code, gave by another method, and CoSi's and CuAl2's within 3%. A finer mesh moved most tested bulks' by at most about 1%. In seven films, of Cu, Ru, Mo, NiAl, MoP, CoSi and NbAs, a cutoff of 600 eV, 5 Å more vacuum, denser k-points or a finer mesh for the bands moved r²SCAN's conductance by at most 1.1%, its excess energy by 0.4% and its work function by 0.03 eV (0.7%). ", "lab_check": "The conductance hasn't been checked against measurements. The work functions missed our check, on 24 clean faces of ten elements, in films of 1.5 nm or more, against Derry, Kern and Worth's recommended values (as arXiv:1902.07811 quotes them). On average r²SCAN's were 0.28 eV (5.9%) off, PBEsol's 0.20 eV (4.2%) and RPBE's 0.41 eV (8.7%), mostly too low, where our mark was 5%. Their changes between faces were 38 to 43% off, against a mark of 35%, though about 89% had the right sign.", "doubts": ["Some of these results are doubtful; see the notes after them."], "results": {"r²SCAN": {"ballistic_conductance_along": {"[011]": {"in_quanta_of_2e2_over_h_per_nm_of_width": 15.1, "per_area_of_the_cross_section_per_fOhm_m2": 1.77, "the_bulk's_per_fOhm_m2": 1.65, "over_the_bulk's": 1.08, "quanta_with_the_chemical_potential_shifted_by_eV": {"-0.2": 12.9, "-0.1": 14.4, "+0.1": 14.6, "+0.2": 13.9}, "conductivity_over_the_bulk's_if_all_states_had_one_lifetime": 0.775}, "[001]": {"in_quanta_of_2e2_over_h_per_nm_of_width": 14.3, "per_area_of_the_cross_section_per_fOhm_m2": 1.68, "the_bulk's_per_fOhm_m2": 1.49, "over_the_bulk's": 1.13, "quanta_with_the_chemical_potential_shifted_by_eV": {"-0.2": 11.5, "-0.1": 13.2, "+0.1": 13.9, "+0.2": 13.0}, "conductivity_over_the_bulk's_if_all_states_had_one_lifetime": 0.775}}, "density_of_states_at_the_chemical_potential_per_eV_and_atom_of_the_conductor": 0.881, "the_bulk's_density_of_states": 0.388, "work_function_eV": 3.32, "excess_energy_eV_per_atom": 0.29, "excess_energy_per_nominal_surface_J_m2": 1.44}, "PBEsol": {"lengths_scaled_by": 0.9947, "ballistic_conductance_along": {"[011]": {"in_quanta_of_2e2_over_h_per_nm_of_width": 15.2, "per_area_of_the_cross_section_per_fOhm_m2": 1.8, "the_bulk's_per_fOhm_m2": 1.67, "over_the_bulk's": 1.08, "quanta_with_the_chemical_potential_shifted_by_eV": {"-0.2": 13.0, "-0.1": 14.5, "+0.1": 14.9, "+0.2": 14.1}, "conductivity_over_the_bulk's_if_all_states_had_one_lifetime": 0.773}, "[001]": {"in_quanta_of_2e2_over_h_per_nm_of_width": 14.5, "per_area_of_the_cross_section_per_fOhm_m2": 1.71, "the_bulk's_per_fOhm_m2": 1.5, "over_the_bulk's": 1.14, "quanta_with_the_chemical_potential_shifted_by_eV": {"-0.2": 11.6, "-0.1": 13.3, "+0.1": 14.1, "+0.2": 13.2}, "conductivity_over_the_bulk's_if_all_states_had_one_lifetime": 0.773}}, "density_of_states_at_the_chemical_potential_per_eV_and_atom_of_the_conductor": 0.895, "the_bulk's_density_of_states": 0.391, "work_function_eV": 3.51, "excess_energy_eV_per_atom": 0.313, "excess_energy_per_nominal_surface_J_m2": 1.57}, "RPBE": {"lengths_scaled_by": 1.0086, "ballistic_conductance_along": {"[011]": {"in_quanta_of_2e2_over_h_per_nm_of_width": 15.0, "per_area_of_the_cross_section_per_fOhm_m2": 1.75, "the_bulk's_per_fOhm_m2": 1.62, "over_the_bulk's": 1.08, "quanta_with_the_chemical_potential_shifted_by_eV": {"-0.2": 12.6, "-0.1": 14.2, "+0.1": 14.6, "+0.2": 13.9}, "conductivity_over_the_bulk's_if_all_states_had_one_lifetime": 0.781}, "[001]": {"in_quanta_of_2e2_over_h_per_nm_of_width": 14.3, "per_area_of_the_cross_section_per_fOhm_m2": 1.66, "the_bulk's_per_fOhm_m2": 1.45, "over_the_bulk's": 1.14, "quanta_with_the_chemical_potential_shifted_by_eV": {"-0.2": 11.3, "-0.1": 13.1, "+0.1": 13.9, "+0.2": 13.0}, "conductivity_over_the_bulk's_if_all_states_had_one_lifetime": 0.781}}, "density_of_states_at_the_chemical_potential_per_eV_and_atom_of_the_conductor": 0.931, "the_bulk's_density_of_states": 0.413, "work_function_eV": 3.25, "excess_energy_eV_per_atom": 0.221, "excess_energy_per_nominal_surface_J_m2": 1.08}, "PBEsol+SOC": {"lengths_scaled_by": 0.9947, "ballistic_conductance_along": {"[011]": {"in_quanta_of_2e2_over_h_per_nm_of_width": 12.8, "per_area_of_the_cross_section_per_fOhm_m2": 1.51, "the_bulk's_per_fOhm_m2": 1.58, "over_the_bulk's": 0.957, "quanta_with_the_chemical_potential_shifted_by_eV": {"-0.2": 13.1, "-0.1": 13.5, "+0.1": 13.8, "+0.2": 13.5}, "conductivity_over_the_bulk's_if_all_states_had_one_lifetime": 0.631}, "[001]": {"in_quanta_of_2e2_over_h_per_nm_of_width": 12.2, "per_area_of_the_cross_section_per_fOhm_m2": 1.44, "the_bulk's_per_fOhm_m2": 1.41, "over_the_bulk's": 1.02, "quanta_with_the_chemical_potential_shifted_by_eV": {"-0.2": 11.6, "-0.1": 12.4, "+0.1": 12.9, "+0.2": 12.4}, "conductivity_over_the_bulk's_if_all_states_had_one_lifetime": 0.631}}, "density_of_states_at_the_chemical_potential_per_eV_and_atom_of_the_conductor": 0.76, "the_bulk's_density_of_states": 0.39}}, "agreement_on_the_conductance_per_area": {"[011]": {"range_across_methods_as_percent_of_their_mean": 17, "it_is": "above the bulk's in some methods, and below it in others"}, "[001]": {"range_across_methods_as_percent_of_their_mean": 17, "it_is": "within 3% of the bulk's in at least one method"}}, "inside_the_film": {"about": "In r²SCAN. The shares of the conductance along [011] weigh each state by its projections on the atoms' spheres, which favour d orbitals.", "layers": 3, "spacings_of_the_top_layers_in_the_bulk_and_here_A": [[2.2, 2.22], [2.2, 2.22]], "percent_of_the_conductance_by_layer_from_the_top": [["TaN", 34.5], ["TaN", 30.9], ["TaN", 34.5]]}, "structure_in_r²SCAN": {"repeat_A": [[3.111, 0.0, 0.0], [0.0, 3.111, 0.0]], "currents'_directions": {"[011]": [1.0, 0.0, 0.0], "[001]": [0.707, 0.707, 0.0]}, "atoms_A": [["N", 1.556, 1.556, 7.346], ["Ta", 0.0, 0.0, 7.615], ["N", 0.0, 0.0, 9.7], ["Ta", 1.556, 1.556, 9.7], ["N", 1.556, 1.556, 12.054], ["Ta", 0.0, 0.0, 11.785]]}, "notes_on_the_results": {"doubts": ["In this crystal's thicker (100) films even the interior relaxes away from rock salt, by about 0.2 Å, to below the ideal crystal that is our reference. So on the whole the excess energy for each area keeps falling with thickness (in r²SCAN from 1.03 J/m² at 0.44 nm to −0.61 at 3.08 nm), and isn't a surface energy. Nor is the conductance over the bulk's only an effect of size."]}, "run_times": ["r²SCAN relaxation of a bulk crystal, in VASP, 2 runs (2 atoms): 19 to 34 s each on 16 vCPUs (AMD EPYC, Intel Xeon).", "r²SCAN bands of a bulk crystal, in VASP (2 atoms): 285 s on 16 vCPUs (Intel Xeon).", "PBEsol relaxation of a bulk crystal, in VASP, 2 runs (2 atoms): 20 to 42 s each on 16 vCPUs (AMD EPYC, Intel Xeon).", "PBEsol bands of a bulk crystal, in VASP (2 atoms): 101 s on 16 vCPUs (Intel Xeon).", "RPBE relaxation of a bulk crystal, in VASP, 2 runs (2 atoms): 15 to 23 s each on 16 vCPUs (AMD EPYC).", "RPBE bands of a bulk crystal, in VASP (2 atoms): 81 s on 16 vCPUs (AMD EPYC).", "PBEsol bands with spin–orbit coupling of a bulk crystal, in VASP (2 atoms): 402 s on 16 vCPUs (Intel Xeon).", "PBEsol relaxation of a film, in VASP, 2 runs (6 atoms): 48 to 132 s each on 16 vCPUs (AMD EPYC, Intel Xeon).", "r²SCAN relaxation of a film, in VASP (6 atoms): 133 s on 16 vCPUs (AMD EPYC).", "r²SCAN single point of a film, in VASP, 2 runs (6 atoms): 387 to 1,063 s each on 16 vCPUs (AMD EPYC, Intel Xeon).", "r²SCAN bands of a film, in VASP (6 atoms): 1,353 s on 16 vCPUs (Intel Xeon).", "r²SCAN single point of a bulk crystal, in VASP (2 atoms): 69 s on 16 vCPUs (AMD EPYC).", "PBEsol bands of a film, in VASP (6 atoms): 581 s on 16 vCPUs (AMD EPYC).", "PBEsol single point of a bulk crystal, in VASP (2 atoms): 17 s on 16 vCPUs (Intel Xeon).", "RPBE bands of a film, in VASP (6 atoms): 467 s on 16 vCPUs (AMD EPYC).", "RPBE single point of a bulk crystal, in VASP (2 atoms): 24 s on 16 vCPUs (Intel Xeon).", "PBEsol bands with spin–orbit coupling of a film, in VASP (6 atoms): 2,984 s on 16 vCPUs (AMD EPYC)."]}